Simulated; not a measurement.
{"material": "amorphous SiO₂/largely crystalline HfO₂ with an oxide layer of 50% Ba and 50% Ga", "family": "dipole layers between amorphous silica and largely crystalline hafnia", "design": {"dopant": "Ga", "codopant": "Ba", "share": 50}, "added_cations_1e14_per_cm2": {"Ba": 3.63, "Ga": 3.63}, "method": "Learned potentials made this structure. NEP89 quenched the two films, and PET-MAD relaxed them, and then, with every mass set to 25 u, melted the middle of the stack at 5000 K, held it at 3200 K for 4.5 ps, cooled it to 1400 K in 9 ps and then to 100 K, and relaxed it. r²SCAN at 500 eV (PAW, Γ point, dipole correction) then relaxed it for up to 12 steps, towards 0.12 eV/Å. Atoms tagged 0 stayed where the potentials put them, and those tagged 2 moved as one body. The undoped stacks' and crystalline oxides' values were calculated beforehand in the DFT code, with the same PAW files. A threshold shift is the vacuum step of a blank, which is the same stack with a layer of HfO₂, less this stack's.", "check_against_measurements": "This method missed its check: for six elements, differences between mean shifts were 0.32 V off, where 0.25 was allowed and predicting no change gives 0.44. That supports a large change's direction, and not its size. The other quantities are unchecked. No measured shift was compared for Ba. No measured shift was compared for Ga.", "limits": "There is no silicon channel, gate metal or fixed charge, and the layer was put at the interface by hand. The potentials have no explicit long-range electrostatics. PET-MAD's energies favour large dipoles more than r²SCAN's do, so it probably exaggerates differences between layers. The slab's free faces can set its gap. The melt's height is fixed by an assumed volume for each oxide, which the added thickness mostly repeats.", "note": "This is one small glass. Its step scatters from glass to glass by 0.6 to 1.2 V, depending on the layer, so only the mean of many is a prediction. A state's shares are as the DFT code divides it among the atoms, and another division would give other shares.", "zero_of_the_shifts": "The blank only adds HfO₂ to HfO₂, which should shift nothing, yet its vacuum step lies 0.26 ± 0.05 V from that of the stack with no layer, for an unknown cause. So the zero of these shifts is unsure by about that much, and those from the blank were mostly more negative than the measured ones.", "threshold_shift_of_all_cells_V": {"mean": -0.695, "standard_error": 0.082, "cells": 128, "mean_from_the_stack_with_no_layer": -0.43}, "r2SCAN": {"vacuum_step_hafnia_less_silica_eV": -1.529, "slab_gap_eV": 3.864, "highest_filled_state_shares": {"O": 0.94, "Si": 0.03, "Hf": 0.0, "Ga": 0.0, "Ba": 0.01}, "lowest_empty_state_shares": {"O": 0.4, "Si": 0.0, "Hf": 0.59, "Ga": 0.01, "Ba": 0.0}, "threshold_shift_V": -0.295, "largest_force_left_eV_per_angstrom": 0.25, "dopants": {"Ba": {"effective_coordination_number": 4.55, "oxygen_bond_angstrom": 2.664, "share_of_its_oxygens_on_Si": 0.35, "share_of_its_oxygens_on_Hf": 0.6}, "Ga": {"effective_coordination_number": 3.92, "oxygen_bond_angstrom": 1.844, "share_of_its_oxygens_on_Si": 0.46, "share_of_its_oxygens_on_Hf": 0.38}}, "Si_O_Si_bridges": 44, "oxygens_on_one_Si": 8, "O_O_bonds": 0}, "structure_from_the_learned_potentials": {"cell_angstrom": [10.5, 10.5, 29.0], "elements": "O Si O O O O O O Si Si O O O Si O O O Si O O Si O O O Si Si O Si Si Si Si O O O O O O Si Si O Si O Si O O O O O Si Si O O O Si O O O Si O O Si O Si O O Si Si O O O O O Hf O O O Hf O O O O O O O O O Hf O Hf O O O O O O O Hf O O O O O Hf O Hf O O O Hf O Hf Hf Hf O O O Hf O Hf Hf O O O Hf Hf O Hf O Hf O O Hf O O O Hf O Hf Hf Hf O Hf O O Ga O O Ba O O O Ba O O O O Ga O Ga Ba Ga Ba", "tags": "110000110001111101010001101100011000100010010101110001001001010101101000212111222211222212122122111221111212222212121111211221222122111112122111111111111111111111", "positions_angstrom": [[0.244, 4.04, 11.991], [0.791, 1.126, 9.221], [7.84, 9.416, 5.65], [8.157, 5.403, 7.439], [1.144, 0.239, 5.897], [3.814, 4.537, 5.637], [6.481, 8.919, 10.606], [6.443, 0.877, 9.786], [5.002, 1.686, 6.172], [2.759, 5.348, 6.6], [5.724, 2.92, 5.426], [4.446, 1.713, 12.477], [4.196, 9.749, 9.67], [2.86, 9.625, 10.577], [0.217, 6.496, 11.447], [6.106, 6.908, 12.366], [7.448, 3.324, 8.948], [9.709, 5.234, 11.423], [1.737, 1.59, 8.019], [2.872, 0.662, 14.388], [8.158, 5.497, 5.812], [0.932, 2.723, 5.699], [3.029, 6.828, 6.018], [9.272, 4.936, 9.864], [0.55, 8.047, 11.26], [9.995, 9.21, 8.702], [9.986, 8.601, 10.163], [1.412, 3.121, 11.319], [6.322, 9.556, 6.216], [4.019, 7.942, 6.634], [8.679, 4.283, 8.49], [4.899, 5.579, 10.07], [2.097, 8.189, 10.727], [1.177, 5.092, 6.499], [6.14, 9.698, 7.834], [0.122, 8.522, 5.654], [8.928, 10.192, 14.118], [4.744, 5.787, 8.496], [5.435, 4.437, 5.881], [9.903, 0.354, 8.752], [4.347, 4.251, 10.884], [5.652, 0.36, 5.556], [0.051, 3.935, 6.276], [4.796, 4.504, 12.417], [9.838, 3.474, 7.671], [5.079, 3.056, 10.073], [8.956, 8.503, 7.69], [1.71, 0.151, 10.112], [9.445, 8.701, 13.518], [6.143, 2.328, 9.107], [4.578, 7.365, 8.07], [5.369, 8.294, 5.802], [9.338, 4.465, 5.323], [6.803, 8.342, 12.137], [8.583, 6.984, 5.412], [2.973, 9.179, 6.543], [0.531, 2.418, 10.142], [1.333, 9.26, 6.5], [5.412, 1.902, 7.717], [5.839, 0.599, 15.292], [9.041, 8.372, 6.068], [8.513, 5.265, 12.472], [1.845, 1.586, 6.399], [0.363, 8.887, 12.655], [5.596, 4.886, 7.443], [3.075, 0.993, 12.838], [5.831, 9.892, 9.462], [3.397, 1.702, 5.989], [9.608, 7.674, 14.698], [3.217, 5.222, 8.182], [0.969, 8.95, 8.057], [6.674, 5.241, 5.182], [6.616, 7.808, 23.391], [1.398, 2.555, 19.939], [0.072, 6.069, 23.765], [6.94, 3.463, 13.373], [4.085, 1.119, 16.005], [3.449, 6.006, 16.143], [2.514, 9.565, 23.812], [5.319, 9.557, 23.761], [2.832, 4.31, 21.988], [0.113, 4.321, 21.802], [4.249, 9.65, 20.101], [4.582, 4.372, 17.899], [2.514, 6.06, 23.806], [8.088, 0.811, 22.001], [6.614, 0.808, 23.388], [7.76, 9.562, 23.818], [0.107, 4.212, 19.644], [0.119, 0.812, 21.805], [6.724, 9.374, 19.561], [0.064, 2.573, 23.756], [2.838, 0.81, 21.997], [1.447, 9.466, 20.015], [5.369, 7.802, 21.803], [8.091, 7.815, 22.007], [2.948, 9.414, 18.54], [4.121, 6.039, 20.102], [1.908, 0.712, 18.399], [5.362, 4.307, 21.795], [2.508, 2.564, 23.807], [6.118, 5.69, 14.99], [5.728, 0.954, 19.554], [9.399, 9.576, 20.174], [2.854, 2.627, 18.534], [0.121, 7.826, 21.812], [1.873, 4.62, 18.623], [8.085, 4.316, 21.995], [3.952, 6.059, 22.278], [7.755, 2.562, 23.806], [9.203, 6.065, 22.291], [1.364, 4.314, 23.385], [3.167, 6.106, 18.119], [5.368, 0.804, 21.8], [3.188, 9.778, 16.538], [5.317, 6.053, 23.757], [5.586, 7.733, 19.731], [9.373, 4.215, 18.11], [0.14, 7.911, 19.666], [8.217, 9.608, 18.221], [5.313, 2.56, 23.754], [9.694, 0.626, 18.104], [4.416, 7.829, 18.137], [1.37, 7.815, 23.395], [1.365, 0.814, 23.39], [1.811, 7.578, 18.429], [3.954, 9.561, 22.284], [7.76, 6.058, 23.816], [9.198, 2.565, 22.282], [9.504, 8.05, 18.061], [0.07, 9.573, 23.776], [3.949, 2.561, 22.277], [4.296, 2.626, 20.13], [4.428, 1.115, 18.081], [7.116, 0.841, 18.068], [8.515, 2.37, 18.012], [6.796, 2.865, 19.345], [6.61, 4.309, 23.383], [0.402, 0.74, 19.772], [9.207, 9.565, 22.296], [2.839, 7.813, 22.0], [5.634, 4.416, 19.675], [9.427, 2.452, 20.082], [9.909, 6.072, 20.179], [7.185, 9.952, 14.91], [3.168, 10.031, 12.117], [6.271, 9.243, 13.403], [0.669, 0.485, 15.936], [1.794, 1.955, 12.402], [8.408, 8.275, 12.325], [4.623, 3.093, 15.18], [9.071, 2.475, 13.647], [7.476, 8.982, 16.458], [6.666, 6.106, 19.332], [2.731, 3.941, 10.86], [2.557, 2.401, 16.613], [4.789, 4.759, 15.905], [8.958, 2.312, 16.119], [6.682, 5.329, 13.119], [4.215, 8.111, 14.629], [5.239, 2.955, 13.468], [8.471, 6.339, 16.415]]}, "structure_after_r2SCAN": {"cell_angstrom": [10.5, 10.5, 29.0], "elements": "O Si O O O O O O Si Si O O O Si O O O Si O O Si O O O Si Si O Si Si Si Si O O O O O O Si Si O Si O Si O O O O O Si Si O O O Si O O O Si O O Si O Si O O Si Si O O O O O Hf O O O Hf O O O O O O O O O Hf O Hf O O O O O O O Hf O O O O O Hf O Hf O O O Hf O Hf Hf Hf O O O Hf O Hf Hf O O O Hf Hf O Hf O Hf O O Hf O O O Hf O Hf Hf Hf O Hf O O Ga O O Ba O O O Ba O O O O Ga O Ga Ba Ga Ba", "tags": "110000110001111101010001101100011000100010010101110001001001010101101000212111222211222212122122111221111212222212121111211221222122111112122111111111111111111111", "positions_angstrom": [[0.328, 3.958, 11.997], [0.799, 1.093, 9.212], [7.84, 9.416, 5.65], [8.157, 5.403, 7.439], [1.144, 0.239, 5.897], [3.814, 4.537, 5.637], [6.569, 8.983, 10.588], [6.487, 0.93, 9.78], [5.002, 1.686, 6.172], [2.759, 5.348, 6.6], [5.724, 2.92, 5.426], [4.745, 1.651, 12.243], [4.265, 9.811, 9.598], [2.94, 9.633, 10.484], [0.511, 6.393, 11.246], [6.273, 6.902, 12.224], [7.448, 3.324, 8.948], [9.914, 5.211, 11.386], [1.737, 1.59, 8.019], [3.308, 0.76, 14.237], [8.158, 5.497, 5.812], [0.932, 2.723, 5.699], [3.029, 6.828, 6.018], [9.295, 4.896, 9.886], [0.721, 7.971, 11.107], [9.995, 9.21, 8.702], [10.052, 8.519, 10.12], [1.447, 3.057, 11.244], [6.322, 9.556, 6.216], [4.019, 7.942, 6.634], [8.679, 4.283, 8.49], [4.859, 5.621, 10.071], [2.256, 8.163, 10.562], [1.177, 5.092, 6.499], [6.14, 9.698, 7.834], [0.122, 8.522, 5.654], [9.192, 10.186, 13.976], [4.744, 5.787, 8.496], [5.435, 4.437, 5.881], [9.903, 0.354, 8.752], [4.181, 4.285, 10.764], [5.652, 0.36, 5.556], [0.051, 3.935, 6.276], [4.294, 4.498, 12.347], [9.838, 3.474, 7.671], [5.02, 3.118, 9.997], [8.956, 8.503, 7.69], [1.75, 0.129, 10.081], [9.689, 8.701, 13.401], [6.125, 2.369, 9.102], [4.578, 7.365, 8.07], [5.369, 8.294, 5.802], [9.338, 4.465, 5.323], [6.946, 8.364, 12.083], [8.583, 6.984, 5.412], [2.973, 9.179, 6.543], [0.461, 2.315, 10.185], [1.333, 9.26, 6.5], [5.412, 1.902, 7.717], [6.516, 0.898, 15.005], [9.041, 8.372, 6.068], [8.895, 5.462, 12.575], [1.845, 1.586, 6.399], [0.571, 8.826, 12.484], [5.596, 4.886, 7.443], [3.36, 1.016, 12.663], [5.896, 9.943, 9.448], [3.397, 1.702, 5.989], [9.95, 7.663, 14.544], [3.217, 5.222, 8.182], [0.969, 8.95, 8.057], [6.674, 5.241, 5.182], [7.306, 7.965, 23.102], [2.056, 2.688, 19.661], [0.762, 6.226, 23.476], [6.94, 3.717, 12.484], [4.697, 1.225, 15.726], [4.018, 6.097, 15.872], [3.204, 9.722, 23.523], [6.009, 9.714, 23.472], [3.522, 4.467, 21.699], [0.803, 4.478, 21.512], [4.909, 9.833, 19.793], [5.204, 4.49, 17.628], [3.204, 6.216, 23.517], [8.778, 0.968, 21.712], [7.304, 0.965, 23.099], [8.45, 9.719, 23.529], [0.782, 4.362, 19.374], [0.809, 0.969, 21.516], [7.398, 9.501, 19.342], [0.754, 2.73, 23.466], [3.528, 0.967, 21.708], [2.103, 9.632, 19.697], [6.059, 7.959, 21.514], [8.781, 7.972, 21.718], [3.588, 9.574, 18.222], [4.79, 6.182, 19.824], [2.514, 0.876, 18.043], [6.052, 4.464, 21.506], [3.198, 2.721, 23.518], [6.776, 5.579, 14.853], [6.331, 1.06, 19.289], [10.068, 9.747, 19.877], [3.512, 2.779, 18.27], [0.811, 7.983, 21.523], [2.534, 4.769, 18.369], [8.775, 4.473, 21.706], [4.642, 6.216, 21.989], [8.445, 2.718, 23.518], [9.893, 6.222, 22.002], [2.054, 4.471, 23.096], [3.801, 6.261, 17.844], [6.058, 0.961, 21.511], [3.914, 9.854, 16.244], [6.007, 6.21, 23.468], [6.248, 7.88, 19.434], [10.083, 4.326, 17.836], [0.789, 8.064, 19.356], [8.846, 9.753, 17.961], [6.003, 2.717, 23.465], [10.291, 0.827, 17.787], [5.033, 7.966, 17.89], [2.06, 7.972, 23.106], [2.055, 0.971, 23.1], [2.444, 7.72, 18.124], [4.644, 9.718, 21.994], [8.45, 6.215, 23.527], [9.888, 2.722, 21.992], [10.129, 8.2, 17.784], [0.76, 9.73, 23.487], [4.639, 2.718, 21.988], [4.956, 2.766, 19.851], [5.047, 1.25, 17.788], [7.72, 0.973, 17.844], [9.075, 2.545, 17.801], [7.432, 3.043, 19.068], [7.3, 4.466, 23.094], [1.039, 0.89, 19.455], [9.897, 9.722, 22.006], [3.529, 7.97, 21.711], [6.266, 4.577, 19.398], [10.077, 2.606, 19.815], [10.567, 6.226, 19.884], [7.476, 9.891, 14.81], [3.294, 10.01, 12.029], [6.399, 9.191, 13.397], [1.151, 1.237, 15.608], [2.041, 1.957, 12.304], [8.549, 8.309, 12.276], [5.215, 3.166, 14.873], [8.743, 2.362, 13.473], [7.887, 9.023, 16.366], [7.314, 6.25, 19.004], [2.601, 3.904, 10.518], [3.229, 2.621, 16.339], [5.323, 4.8, 15.667], [9.348, 2.6, 15.864], [7.115, 5.486, 13.004], [4.09, 8.159, 14.208], [5.335, 3.148, 13.05], [8.961, 6.342, 16.316]]}, "run_times": ["melt and quench of 2 cells with the learned potential PET-MAD, 64 runs (162 atoms): 2,363 to 5,085 s each on 4 vCPUs (AMD EPYC, Intel Xeon).", "r²SCAN relaxation, 128 runs (162 atoms): 105 to 721 s each on 16 vCPUs (AMD EPYC, Intel Xeon).", "HSE06 single point, 4 runs (162 atoms): 420 to 1,134 s each on 16 vCPUs (AMD EPYC, Intel Xeon)."]}